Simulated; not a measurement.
{"formula": "Bi2Sb2Te3Se3", "space_group": "R3m", "property": "orbital make-up of the electronic states", "method": {"name": "r²SCAN+rVV10, with Löwdin's projections of the states", "program": "our DFT code", "known_error": "In our tests on 61 crystals, our DFT code and VASP agreed within 0.05 eV on a centre and 1 point on a share nine times in ten, but another choice of orbitals often changes a share by 10 to 60% of itself, and typically moves a centre by 0.1 eV, or by 0.3 for an early metal's d and 0.7 for a metal's p."}, "notes": ["Our DFT code projects the states on free atoms' orbitals, made orthogonal by Löwdin's method, and our own script averages over energy, so counts and shares are approximate.", "A shell's centre is the mean energy of the middle 80% of its filled states, over all its element's atoms, and its marks are the means around their 10% and 90% points. Its count includes its share of the bonds, so a formally empty shell has one too.", "Energies are from the valence-band top, and states are counted down to −17 eV. A shell may have gaps between its marks, so its centre is a mean and needn't be a level. Weight in a distant band can pull a mark far out, and the centre too.", "The shares of the highest filled and the lowest empty state are means over any states that are degenerate with them. Those within 0.3 eV can differ, since a flatter band nearby can outweigh that state.", "The rest of the states lies in shells that aren't named, such as most elements' outer s, or in no orbital, as between the atoms.", "These states are calculated without spin–orbit coupling, which would split Bi 6p, Sb 5p, Se 4p and Te 5p, and could mix or swap the make-up of the band edges.", "The remaining notes are on the crystal's structure and ground state.", "The ground state's two gaps alone don't show whether spin–orbit coupling has inverted the bands.", "Without spin–orbit coupling, the gap in r²SCAN+rVV10 of a compound of Pb, Bi or Po can be far wider than the real one, as it is in PbTe and Bi₂Te₃.", "With spin–orbit coupling a gap in r²SCAN+rVV10 is usually too narrow, unless the bands are inverted, so it needn't be nearer the real one than the gap without."], "values": {"filled_shells": {"Bi 6s": {"electrons_per_atom": 2.0, "centre_eV": -10.76, "lower_mark_eV": -13.7, "upper_mark_eV": -4.4}, "Bi 6p": {"electrons_per_atom": 2.4, "centre_eV": null, "lower_mark_eV": null, "upper_mark_eV": -1.9}, "Sb 5s": {"electrons_per_atom": 1.9, "centre_eV": -8.78, "lower_mark_eV": -12.4, "upper_mark_eV": -1.6}, "Sb 5p": {"electrons_per_atom": 2.6, "centre_eV": null, "lower_mark_eV": null, "upper_mark_eV": -1.9}, "Te 5s": {"electrons_per_atom": 1.9, "centre_eV": -11.02, "lower_mark_eV": -12.5, "upper_mark_eV": -7.1}, "Te 5p": {"electrons_per_atom": 4.2, "centre_eV": -2.53, "lower_mark_eV": -5.5, "upper_mark_eV": -0.8}, "Se 4p": {"electrons_per_atom": 4.6, "centre_eV": -2.8, "lower_mark_eV": -5.7, "upper_mark_eV": -0.9}}, "shares_within_0.3_eV_of_the_valence_band_top_percent": {"Te 5p": 47, "Se 4p": 27, "Sb 5s": 10, "Sb 5p": 6, "Bi 6s": 4, "Bi 6p": 3, "Te 5s": 1, "the rest": 3}, "shares_within_0.3_eV_of_the_conduction_band_bottom_percent": {"Bi 6p": 33, "Te 5p": 22, "Sb 5p": 21, "Se 4p": 5, "Sb 5s": 4, "Te 5s": 3, "the rest": 11}, "shares_of_the_highest_filled_state_percent": {"Te 5p": 40, "Se 4p": 26, "Sb 5p": 9, "Sb 5s": 8, "Bi 6s": 7, "Bi 6p": 4, "Te 5s": 2, "the rest": 5}, "shares_of_the_lowest_empty_state_percent": {"Bi 6p": 28, "Sb 5p": 23, "Te 5p": 22, "Sb 5s": 7, "Te 5s": 6, "Se 4p": 2, "the rest": 12}}, "structure": {"cell": {"a": 4.212, "c": 60.521}, "sites": [["Bi", "3a", 0, 0, 0], ["Bi", "3a", 0, 0, 0.4959], ["Sb", "3a", 0, 0, 0.1018], ["Sb", "3a", 0, 0, 0.6058], ["Te", "3a", 0, 0, 0.1924], ["Te", "3a", 0, 0, 0.4069], ["Te", "3a", 0, 0, 0.9106], ["Se", "3a", 0, 0, 0.3023], ["Se", "3a", 0, 0, 0.6919], ["Se", "3a", 0, 0, 0.7984]], "relaxed_in": "r²SCAN+rVV10", "starting_structure": "a calculated one from the Materials Project"}, "ground_state": {"method": "r²SCAN+rVV10", "program": "our DFT code", "energy_above_hull_meV_per_atom": 2, "magnetic_order": "none"}, "notes_on_the_results": {"notes": ["Part of Bi 6p lies far down, among the s bands, which pull its lower mark down to −10.5 eV, and can pull its centre too, which comes out at −3.99 eV, so neither is given as a value.", "Part of Sb 5p lies far down, among the s bands, which pull its lower mark down to −9.8 eV, and can pull its centre too, which comes out at −4.00 eV, so neither is given as a value."]}, "run_times": {"this_property": ["Our DFT code, r²SCAN+rVV10 single point with density of states (10 atoms, 8×8×8 k-mesh, 15×15×15 k-mesh for the density of states): 2.1 min on 16 vCPUs (AMD EPYC)."]}}